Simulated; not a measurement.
{"material": "amorphous In₉₂Hf₈ oxide", "nominal_atomic_percent": {"Hf": 3.15, "In": 36.22, "O": 60.63}, "how_its_cells_were_made": "The learned potential PET-MAD-S 1.6 cooled 6 melts of about 100 atoms (starting temperature 3100 to 3900 K) at 69 to 85 K/ps, with its pressure corrected to DFT's, to 45% of their starting temperature, and then to 300 K in a few ps. VASP, in r²SCAN+rVV10 without spin, then relaxed each glass's atoms and volume at 0 K. Springs kept the hot anions from pairing. So fast a quench leaves more disorder than a real glass has, and the composition may really crystallise or unmix.", "remarks": ["Some of these results are doubtful; see the notes after them."], "cell": "Number 3 of 5. One cell's values scatter about the glass's.", "atoms_in_the_cell": {"Hf": 3, "In": 36, "O": 60}, "structure": {"method": "A learned potential's quench, last relaxed in r²SCAN+rVV10 by our DFT code.", "cubic_cell_side_angstrom": 10.933, "positions_angstrom": {"Hf": [[10.51, 9.73, 0.21], [1.82, 2.21, 5.3], [7.04, 7.71, 0.69]], "In": [[0.08, 7.38, 6.49], [6.38, 5.05, 2.82], [6.9, 1.74, 7.86], [7.25, 10.87, 2.45], [3.97, 5.62, 0.72], [9.06, 6.84, 9.3], [10.76, 4.47, 4.24], [6.51, 2.62, 0.07], [0.91, 7.71, 2.32], [5.87, 5.19, 9.14], [8.72, 7.49, 3.44], [9.18, 3.28, 9.62], [5.35, 3.36, 5.68], [4.6, 2.3, 2.82], [3.36, 2.45, 8.13], [10.64, 10.14, 4.37], [5.68, 7.07, 5.64], [5.13, 8.33, 8.8], [2.79, 8.54, 5.38], [4.87, 8.84, 2.61], [5.42, 10.76, 5.64], [7.59, 10.45, 9.95], [2.24, 10.17, 8.0], [3.14, 5.69, 7.18], [3.03, 5.57, 3.86], [2.08, 0.06, 2.45], [8.75, 1.94, 5.13], [1.74, 2.66, 0.19], [9.84, 1.73, 1.9], [4.36, 0.09, 10.85], [9.61, 4.8, 1.49], [10.66, 0.91, 7.95], [8.26, 9.46, 6.6], [1.28, 6.25, 10.26], [0.22, 4.27, 7.49], [8.15, 5.25, 6.42]], "O": [[10.45, 6.16, 2.97], [1.18, 6.15, 8.14], [3.56, 10.26, 6.19], [5.39, 6.98, 1.64], [8.69, 0.13, 0.75], [4.21, 7.61, 4.12], [9.61, 8.44, 5.05], [7.13, 6.65, 9.96], [6.86, 9.47, 8.27], [6.02, 0.98, 9.72], [7.33, 6.1, 4.5], [3.71, 9.75, 9.29], [0.19, 2.77, 9.09], [5.0, 1.7, 7.0], [7.27, 8.77, 2.51], [1.63, 9.22, 3.66], [9.26, 3.36, 3.38], [7.11, 3.44, 9.12], [6.57, 8.92, 5.5], [4.08, 7.59, 7.06], [0.82, 8.1, 0.18], [7.96, 6.11, 1.81], [6.6, 6.19, 7.35], [8.73, 1.18, 8.83], [3.73, 2.12, 4.74], [8.81, 8.63, 10.62], [2.16, 3.74, 6.85], [1.76, 1.16, 7.2], [4.49, 5.22, 5.4], [0.94, 0.92, 4.04], [4.48, 4.2, 7.96], [8.97, 0.58, 3.51], [7.48, 3.27, 6.27], [3.03, 1.55, 9.92], [4.29, 6.6, 9.72], [2.44, 4.59, 10.57], [9.37, 7.93, 7.65], [5.84, 1.23, 1.43], [5.39, 10.74, 3.53], [5.71, 4.46, 0.33], [3.49, 9.84, 1.45], [0.18, 3.3, 1.34], [0.47, 0.41, 1.13], [1.74, 3.87, 4.11], [4.33, 4.49, 2.58], [7.31, 0.58, 6.09], [1.14, 9.11, 6.59], [10.21, 5.65, 10.61], [1.87, 6.56, 5.4], [2.99, 1.76, 1.68], [10.15, 5.55, 5.89], [9.83, 0.06, 6.21], [5.99, 9.34, 0.08], [2.39, 6.37, 1.98], [0.32, 10.35, 9.32], [6.33, 3.12, 3.75], [10.18, 9.0, 2.31], [8.51, 3.08, 0.66], [9.26, 4.89, 8.25], [10.63, 2.79, 5.92]]}}, "density": {"method": "The volume that VASP's r²SCAN+rVV10 gave after the learned potential's quench.", "known_error": "It was 4% from the measured density (root mean square) in 45 oxide glasses and dense films.", "g_per_cm3": 7.15}, "thermal_conductivity": {"method": "Calculated by the harmonic theory of Allen and Feldman, in r²SCAN+rVV10 without spin, by our plane-wave PAW DFT code. That relaxed the cell's atoms again at its volume, to 0.003 eV/Å, and found its force constants by perturbation theory, at 500 eV and Γ. They were interpolated to 4×4×4 wavevectors, with the long-ranged forces of the Born charges. A mode's diffusivity sums its couplings to the others by the heat flux, and we gave that sum's delta function a Gaussian's standard deviation of 0.99 meV, which is four spacings of the lower half of the modes. The modes have Bose–Einstein statistics, and the structure is frozen at every temperature. Anharmonicity, the long free paths of sound waves, any electrons' heat and a film's interfaces are left out.", "known_error": "It usually reads low, and it failed its check on films. For about 55 bulk oxide glasses at room temperature, it gave a median 0.8 of the measured value, and 0.65 to 1.1 for eight in ten. About a quarter of those were measured as diffusivities, which we multiplied by our own heat capacities. For 19 oxide and nitride films the median was 0.8 too, but that range was 0.5 to 1.6, and it predicted the changes between one laboratory's films no better than assuming none. In–Zn and In–Ga–Zn oxides read 0.45 to 0.75, and no oxide of Hf or Zr could be checked. Other temperatures are nearly unchecked, and the cold values can be much lower still, as Si₃N₄'s was at 100 K.", "at_300_k_w_per_m_k": 0.801, "along_x_y_and_z_at_300_k_w_per_m_k": [0.816, 0.798, 0.789], "by_temperature_w_per_m_k": {"100 K": 0.463, "150 K": 0.601, "200 K": 0.695, "250 K": 0.758, "300 K": 0.801, "400 K": 0.852, "500 K": 0.88, "600 K": 0.896}}, "dielectric_response": {"method": "Perturbation theory in r²SCAN+rVV10 by our DFT code, on a shifted 2×2×2 mesh, with the ions' part from the harmonic modes at Γ. One soft mode can dominate that part in a cell.", "known_error": "These weren't themselves checked against measurements. In 356 oxide cells both constants were a median 2% above those of a method in VASP, whose static constant erred by about 25% against measured oxides. That one was 1.6 to 1.8 times too high for five of nine films with much La or Zr, and only 0.4 to 0.6 of the four highest measured constants, those of Nb₂O₅, SrTa₂O₆, LaLuO₃ and a bismuth borate.", "electronic_dielectric_constant": 4.52, "static_dielectric_constant": 22.9, "mean_born_charges_e": {"Hf": 5.05, "In": 3.28, "O": -2.22}}, "notes_on_the_results": {"remarks": ["1 of the 6 melts ended with crystallites or stacked layers, and is left out."]}, "run_times": ["r²SCAN+rVV10 relaxation, perturbation theory with a field and Allen–Feldman sums in our DFT code (99 atoms): 718 s on 16 vCPUs (AMD EPYC)."]}